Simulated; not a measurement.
{"formula": "NaEuHgSb", "space_group": "F-43m", "property": "magnetic ground state among collinear orders", "method": {"name": "r²SCAN+rVV10", "program": "dft", "known_error": "On compounds whose moments are Eu's in our tests, it told rightly whether a magnet has a net moment or is an antiferromagnet in 40 of 65, gave a net moment to 25 of the 51 antiferromagnets, and gave moments to all 6 that have no magnetic order. Its competing phases and elements may have used any of our builds. Put on one zero, their energies agreed within 0.13 meV per atom in nine of ten, but about one magnetic run in fifty ended in another state."}, "notes": ["The moments are spins alone, and a site's is that within a sphere whose radius is about 0.4 of its atom's shortest bond.", "The values with spin–orbit coupling rest on a further run, with no atom moved and the spins started along c. All the others leave it out.", "r²SCAN can make the volume of a compound of divalent Eu 5% too small.", "r²SCAN puts europium's filled 4f states too high, so the real gap may be much wider than r²SCAN's.", "The ground state's two gaps alone don't show whether spin–orbit coupling has inverted the bands.", "With spin–orbit coupling a gap in r²SCAN+rVV10 is usually too narrow, unless the bands are inverted, so it needn't be nearer the real one than the gap without."], "caution": "Some of these results are doubtful; see the notes after them.", "structure": {"cell": {"a": 7.61}, "sites": [["Na", "4a", 0, 0, 0], ["Eu", "4b", 0.5, 0.5, 0.5], ["Hg", "4c", 0.25, 0.25, 0.25], ["Sb", "4d", 0.75, 0.75, 0.75]], "relaxed_in": "r²SCAN+rVV10", "starting_structure": "a calculated one from the Open Quantum Materials Database"}, "values": {"magnetic_order": "ferromagnetic", "kind_of_order_is_decided_in_this_method": true, "net_moment_μB_per_formula_unit": 7.0, "magnetisation_T": 0.74, "site_moments_μB": {"Eu": 6.88, "Sb": -0.07}, "with_spin_orbit": {"sizes_of_spin_moments_μB": {"Eu": 6.84}, "net_spin_moment_μB_per_formula_unit": 6.97}, "without_it_on_the_same_k_points": {"sizes_of_spin_moments_μB": {"Eu": 6.88}, "net_spin_moment_μB_per_formula_unit": 7.0}, "list_of_orders": [{"order": "parallel spins", "energy_meV_per_magnetic_atom": 0}, {"order": "spins opposed in 2/3 of the Eu–Eu pairs at 5.38 Å", "energy_meV_per_magnetic_atom": 5.3}, {"order": "spins opposed in 1/4 of the Eu–Eu pairs at 5.38 Å", "energy_meV_per_magnetic_atom": 7.0}, {"order": "spins opposed in half of the Eu–Eu pairs at 5.38 Å", "energy_meV_per_magnetic_atom": 8.3}]}, "ground_state": {"method": "r²SCAN+rVV10", "program": "dft", "energy_above_hull_meV_per_atom": 0}, "notes_on_the_results": {"notes": ["By their coarse meshes of k-points, the list's energies can be several meV off.", "This is the lowest state found from four collinear starts. The list's distances and energies, per Eu, are from rougher runs with fewer k-points, on the structure relaxed from parallel spins. With the full k-points, and relaxed only where that promised a gain, the best other state lies 5.4 meV per Eu higher."]}}